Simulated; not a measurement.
{"formula": "BP", "space_group": "R-3m", "property": "lattice thermal conductivity", "of": {"temperature_K": 300}, "method": {"name": "the phonons' Boltzmann equation with three-phonon, four-phonon and isotope scattering, and wave-like tunnelling between branches, on forces from r²SCAN", "program": "The DFT code, phono3py 4.13 and FourPhonon 1.3, with our own scripts for the force constants", "known_error": "In our test of r²SCAN near 300 K on 44 crystals that are bonded in three dimensions, it lay typically 13% above single crystals' measured values and 50% above polycrystals', and one in ten was off by a factor of 2."}, "notes": ["The conductivity is a mean over directions, for the perfect lattice as it is at 0 K, whether or not that survives to this temperature.", "The force constants were fitted to the forces in 108 randomly displaced supercells, with Born charges found by perturbation theory with r²SCAN.", "The strongest bonds set the cubic forces' share, which says little of a loosely held atom.", "The carriers' medians are weighted by the heat that each mode carries, and that of the free path needn't be the product of the other two. These medians follow whichever modes still carry the heat, so more scattering can raise them.", "Branches are counted from the lowest at each wavevector.", "The phonons' mesh has 3,249 wavevectors, and a listed mode's share of the heat is that of all its equivalent wavevectors together. The modes nearest Γ also stand for the longer waves that the mesh misses, so their shares, and those of the lowest frequencies, depend on the mesh.", "The grains' walls are taken to scatter every phonon. The values by axis within one grain include tunnelling.", "Wavevectors q are in the reciprocal axes of the conventional cell."], "structure": {"cell": {"a": 3.213, "c": 15.731}, "sites": [["B", "6c", 0, 0, 0.0564], ["P", "6c", 0, 0, 0.43]], "relaxed_in": "r²SCAN", "starting_structure": "a calculated one from the Alexandria database"}, "values": {"conductivity_W_per_m_K": 360, "conductivity_by_axis_W_per_m_K": {"a": 380, "b": 380, "c": 320}, "isotopically_pure_conductivity_W_per_m_K": 400, "conductivity_in_100_nm_grains_W_per_m_K": 94, "conductivity_by_axis_within_one_100_nm_grain_W_per_m_K": {"a": 100, "b": 100, "c": 76}, "frequency_below_which_heat_is_carried_in_100_nm_grains_cm-1": {"50%": 275, "90%": 408}, "percent_of_heat_by_the_lowest_three_branches_in_100_nm_grains": 65, "lattice_thermal_diffusivity_mm2_per_s": 170, "isochoric_heat_capacity_MJ_per_m3_K": 2.1, "heat_carriers": {"median_free_path_nm": 300, "median_speed_km_per_s": 6.4, "median_lifetime_ps": 50, "percent_of_heat_capacity_that_carries_half_the_heat": 3.4}, "frequency_below_which_heat_is_carried_cm-1": {"50%": 193, "90%": 344}, "percent_of_heat_by_frequency_cm-1": {"0 to 50": 11, "50 to 100": 16, "100 to 150": 13, "150 to 200": 12, "200 to 250": 15, "250 to 300": 15, "300 to 350": 9, "350 to 400": 5, "over 400": 4}, "percent_of_heat_by_branch": {"1": 39, "2": 24, "3": 19, "4": 9, "5": 8, "6": 2, "7 to 12": 0}, "modes_that_carry_the_most_heat": [{"branch": 1, "at": "q = (1/19, 0, 0)", "equivalent_wavevectors": 6, "frequency_cm-1": 45, "speed_km_per_s": 7.0, "lifetime_ps": 1300, "percent_of_heat": 5.1}, {"branch": 1, "at": "q = (0, 1/19, 1/3)", "equivalent_wavevectors": 6, "frequency_cm-1": 63, "speed_km_per_s": 6.6, "lifetime_ps": 1600, "percent_of_heat": 5.0}, {"branch": 1, "at": "q = (1/19, 1/19, 0)", "equivalent_wavevectors": 6, "frequency_cm-1": 73, "speed_km_per_s": 6.5, "lifetime_ps": 990, "percent_of_heat": 2.6}, {"branch": 2, "at": "q = (1/19, 0, 0)", "equivalent_wavevectors": 6, "frequency_cm-1": 47, "speed_km_per_s": 7.4, "lifetime_ps": 580, "percent_of_heat": 2.5}, {"branch": 3, "at": "q = (1/19, 0, 0)", "equivalent_wavevectors": 6, "frequency_cm-1": 75, "speed_km_per_s": 12, "lifetime_ps": 220, "percent_of_heat": 2.4}, {"branch": 1, "at": "q = (0, 0, 1/3)", "equivalent_wavevectors": 2, "frequency_cm-1": 49, "speed_km_per_s": 6.7, "lifetime_ps": 1200, "percent_of_heat": 1.8}, {"branch": 2, "at": "q = (0, 0, 1/3)", "equivalent_wavevectors": 2, "frequency_cm-1": 49, "speed_km_per_s": 6.7, "lifetime_ps": 1200, "percent_of_heat": 1.8}, {"branch": 3, "at": "q = (1/19, 0, 1/3)", "equivalent_wavevectors": 6, "frequency_cm-1": 104, "speed_km_per_s": 11, "lifetime_ps": 170, "percent_of_heat": 1.5}], "heat_capacity_weighted_anharmonic_linewidth_percent_of_frequency": 0.13, "cubic_forces_at_classical_thermal_displacements_percent_of_harmonic": 10, "four_phonon_percent_of_heat_carrying_phonons_scattering": 2, "tunnelling_percent_of_conductivity": 0}, "measured": ["Measured on BP (zincblende, F-43m): thermal conductivity 4.6 W/(cm K).", "Measured on BP (F-43m): thermal conductivity 350 W/(m K) (300 K).", "Measured on BP (F-43m): thermal conductivity 490 W/(m K) (295 K, time-domain thermoreflectance).", "Measured on BP (zincblende, F-43m): thermal conductivity 4.6 W/(cm K), or 460 W/(m K)."], "ground_state": {"method": "r²SCAN", "program": "dft", "energy_above_hull_meV_per_atom": 107, "magnetic_order": "none"}, "notes_on_the_results": {"notes": ["The conductivity would be 2% higher without four-phonon scattering, and 4% lower in the relaxation-time approximation.", "Our own correction for the longest sound waves, which phono3py's mesh samples poorly, gives 10% of the conductivity.", "By the fitted force constants, the lowest optical mode at Γ is 211 cm⁻¹, moving the atoms mostly perpendicular to c, with 78% of its kinetic energy on P and 22% on B; and the lowest mode of the waves that double the cell, at q = (0, 0, 3/2), is 170 cm⁻¹, moving the atoms mostly perpendicular to c, with 72% of its kinetic energy on P and 28% on B. A mode can be low because its atoms are heavy, so these shares needn't show which atom is held most loosely.", "A separate calculation of its harmonic spectrum, by frozen waves, found no imaginary mode at its own wavevectors.", "The remaining notes are on the crystal's structure and ground state.", "The crystal lies 107 meV per atom above another structure of this formula, a measured one (COD 9008835) in space group F-43m.", "At its size, the gap in r²SCAN is typically 20 to 40% too narrow, by our tests, and can be under half the real one."]}, "run_times": {"this_property": ["Drawing of randomly displaced supercells: 1 s on 4 vCPUs (AMD EPYC).", "r²SCAN single point, 108 runs: from 5 s (20 atoms, 18 k-points) to 12 s (32 atoms, 18 k-points) on 4 vCPUs (AMD EPYC), summing to 15 min.", "r²SCAN single point, 4 runs (32 atoms): from 6 s (32 k-points) to 9 s (48 k-points) on 16 vCPUs (AMD EPYC), summing to 28 s.", "r²SCAN DFPT permittivity and Born charges with their ground state (4 atoms, 338 k-points, further k-points of its own for the field's response): 13 s on 4 vCPUs (AMD EPYC).", "phono3py and FourPhonon, phonon Boltzmann transport with three-phonon scattering and randomly sampled four-phonon processes, after a fit of force constants to given forces (4 atoms, 3,249 three-phonon q-points): 3.2 min on 16 vCPUs (AMD EPYC).", "Together these used 2.0 vCPU-hours."]}}